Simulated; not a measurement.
{"formula": "UBr2F2", "space_group": "C2/m", "property": "refractive index and optical absorption", "method": {"name": "r²SCAN+rVV10 by independent particles, moved to HSE06's gap, without excitons, local fields, phonons or spin–orbit coupling", "program": "dft", "known_error": "We have no test on magnets, and in our tests on 54 other crystals with direct gaps over 1.2 eV, it missed the refractive index measured below the gap by 3% on average."}, "notes": ["Spin–orbit coupling, which is left out, splits a partly filled f shell, and may change the gap and this spectrum markedly.", "The onsets share the error of HSE06's gap. We have no test on such magnets, and in our tests on four magnetic dioxides of actinides HSE06 missed the measured gap by 0.3 eV on average.", "Coordinates of k are in the reciprocal axes of the conventional cell.", "The remaining notes are on the crystal's structure and ground state.", "A partly filled 5f shell has several states in r²SCAN, and a calculation can end in one that is up to 0.1 eV per atom above the lowest, with another gap and another ranking of the magnetic orders.", "The ground state's moments on uranium are the spins alone, without the orbital moments that spin–orbit coupling brings. The real moments on uranium, and their order, may be quite different, or they may vanish.", "r²SCAN puts the filled 5f levels of uranium too high and the empty ones too low, so the real gap may be much wider than r²SCAN's, as it was by 1.5 to 2 eV in our tests of three dioxides.", "With spin–orbit coupling a gap in r²SCAN+rVV10 is usually too narrow, so it needn't be nearer the real one than the gap without.", "r²SCAN+rVV10 can choose the wrong magnetic order, or give one to a crystal that really has none."], "caution": "Some of these results are doubtful; see the notes after them.", "structure": {"cell": {"a": 10.444, "b": 7.148, "c": 7.014, "beta": 90.38}, "sites": [["U", "4i", 0.2053, 0, 0.427], ["Br", "4i", 0.0499, 0, 0.7552], ["Br", "4i", 0.3363, 0, 0.1023], ["F", "8j", 0.1608, 0.3076, 0.3986]], "relaxed_in": "r²SCAN+rVV10", "starting_structure": "a calculated one, made by putting other elements into a structure from the Materials Project or the Crystallography Open Database and relaxing it with the learned potential PET-OMat"}, "values": {"refractive_index_at_long_wavelengths": 1.78, "electronic_permittivity": 3.17, "refractive_index_at_589_nm": 1.83, "refractive_index_at_589_nm_by_polarisation": {"along b": 1.68, "at 43° from a": 1.75, "at 43° from c": 2.03}, "birefringence_at_long_wavelengths": 0.309, "birefringence_at_589_nm": 0.352, "abbe_number": 20, "onset_of_direct_absorption_at_1_per_μm_eV": 3.12, "onset_above_band_gap_eV": 0.04, "onset_of_direct_absorption_at_10_per_μm_eV": 4.87, "direct_absorption_at_589_nm_per_μm": 0, "efficiency_of_an_ideal_solar_cell_0.5_μm_thick_by_direct_absorption_percent": 3.1}, "ground_state": {"method": "r²SCAN+rVV10", "program": "dft", "energy_above_hull_meV_per_atom": 55, "magnetic_order": "ferromagnetic", "kind_of_order_is_decided_in_this_method": false}, "notes_on_the_results": {"notes": ["Every transition is moved up by 2.14 eV, which makes the least direct gap 3.12 eV, as in HSE06. The band gap in HSE06 is 3.08 eV, and without phonons nothing is absorbed between the two.", "The transition across r²SCAN+rVV10's least direct gap, at a point near k = (0, 0.23, 0), is forbidden or nearly so: its Kane energy 2|p|²/m is under 0.01 eV. No transition at that point up to 3.0 eV higher has a mean Kane energy of 1 eV.", "Some polarisation reaches 1 per μm at 3.12 eV, and at 3.33 eV all of them do, a spread of 0.21 eV. The first polarisation lies at 23° from a and the last at 24° from c, 90° apart.", "Up to 10 eV, the mean ε₂, smoothed by 0.1 eV, has 5 peaks, of which the lowest in energy and the most prominent are 0.67 at 3.5 eV, 1.9 at 5.9 eV, 2.3 at 6.6 eV and 2.5 at 8.9 eV.", "Sunlight (AM1.5G) offers 1.4 mA/cm² above the band gap of 3.08 eV, of which a film 500 nm thick on a mirror, with no reflection at its front, absorbs 1.2. With only the radiative loss of a perfect absorber with that gap, a film's efficiency would be 3.1%. That is as uncertain as the absorption near the edge.", "The shift exceeds the gap that it corrects, so the strength of the absorption near the edge is uncertain. Where that absorption is strong, the index is uncertain too, even at long wavelengths. In a magnet one shift for all transitions is crude, and those within an ion's own shell, which colour many such crystals, are missing. Local fields would lower the index and the absorption most for light polarised perpendicular to its layers. In our tests on four layered semiconductors, that index less the one within the layers was 0.2 to 0.6 too high, so a large birefringence may be half the real one, and a small one many times too small or of the wrong sign. With uranium, spin–orbit coupling could lower the edge by anything from almost nothing to about 1.2 eV, and no value from this spectrum is corrected for that. If p, d or f levels of uranium form a band edge, spin–orbit coupling mixes them, which can brighten a weak or forbidden transition, though not one that parity forbids, and can shrink the spread between polarisations. r²SCAN+rVV10 misplaces the f levels of uranium, so the transitions from or to them are unreliable.", "The remaining notes are on the crystal's structure and ground state.", "The crystal's relaxation moved far from the starting structure.", "The magnetic order is undecided, since the lowest states are too close to rank with confidence."]}, "run_times": {"this_property": ["HSE06 single point with band energies, 2 runs (10 atoms, 30 k-points, bands at 6 k-points, spin-polarised): 4.2 to 6.0 min each on 16 vCPUs (Intel Xeon).", "PBEsol+U single point, 2 runs (10 atoms, 8 k-points, spin-polarised): 11 to 16 s each on 4 vCPUs (Intel Xeon).", "PBEsol+U search for the lowest filling of the orbitals (10 atoms, 8 k-points, spin-polarised, light settings): 44 s on 4 vCPUs (Intel Xeon).", "r²SCAN+rVV10 single point with independent-particle optics, 2 runs (10 atoms, 196 k-points, spin-polarised): 31 s (1 k-point for the optics, 40 empty bands) and 6.8 min (72 empty bands, k·p interpolation between the k-points) on 16 vCPUs.", "Together these used 4.8 vCPU-hours."]}}